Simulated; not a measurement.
{"formula": "Zr2Rh3Al9", "space_group": "C2/c", "property": "electric field gradients and quadrupole couplings", "method": {"name": "r²SCAN", "program": "dft", "known_error": "In our tests on 74 crystals, 83 quadrupole couplings of various elements lay typically 10% from the measured ones, and within 25% four times in five, though small ones can be far off."}, "notes": ["The gradients are for atoms at rest. Vzz is the tensor's principal value of largest size. A coupling is the size of eQVzz/h, for the isotope's tabulated quadrupole moment Q (Stone, IAEA, INDC(NDS)-0833, 2021). A site's number counts its element's sites in the structure's order."], "caution": "Some of these results are doubtful; see the notes after them.", "structure": {"cell": {"a": 12.884, "b": 7.416, "c": 10.139, "beta": 114.94}, "sites": [["Zr", "8f", 0.1695, 0.0839, 0.2498], ["Rh", "4c", 0.25, 0.25, 0], ["Rh", "8f", 0.0864, 0.2405, 0.5], ["Al", "4e", 0, 0.3641, 0.25], ["Al", "8f", 0.0583, 0.0806, 0.9241], ["Al", "8f", 0.1031, 0.4148, 0.0577], ["Al", "8f", 0.107, 0.3114, 0.7477], ["Al", "8f", 0.226, 0.4155, 0.4261]], "relaxed_in": "r²SCAN", "starting_structure": "a calculated one from the Alexandria database"}, "values": {"sites": {"Zr": {"Vzz_1e21_V_per_m2": -2.42, "asymmetry": 0.29, "isotope": "91Zr", "quadrupole_coupling_size_MHz": 10.3, "highest_NQR_line_MHz": 3.04}, "Rh1": {"Vzz_1e21_V_per_m2": -3.92, "asymmetry": 0.06}, "Rh2": {"Vzz_1e21_V_per_m2": -1.99, "asymmetry": 0.81}, "Al1": {"Vzz_1e21_V_per_m2": -2.15, "asymmetry": 0.43, "Vzz_axis": "at 22° to its shortest bond (to Rh)", "isotope": "27Al", "quadrupole_coupling_size_MHz": 7.61, "highest_NQR_line_MHz": 2.21}, "Al2": {"Vzz_1e21_V_per_m2": 1.67, "asymmetry": 0.09, "Vzz_axis": "at 71° to its shortest bond (to Rh)", "isotope": "27Al", "quadrupole_coupling_size_MHz": 5.9, "highest_NQR_line_MHz": 1.77}, "Al3": {"Vzz_1e21_V_per_m2": 3.52, "asymmetry": 0.03, "Vzz_axis": "at 75° to its shortest bond (to Rh)", "isotope": "27Al", "quadrupole_coupling_size_MHz": 12.5, "highest_NQR_line_MHz": 3.74}, "Al4": {"Vzz_1e21_V_per_m2": -1.98, "asymmetry": 0.44, "Vzz_axis": "at 21° to its shortest bond (to Rh)", "isotope": "27Al", "quadrupole_coupling_size_MHz": 7.02, "highest_NQR_line_MHz": 2.03}, "Al5": {"Vzz_1e21_V_per_m2": 1.66, "asymmetry": 0.17, "Vzz_axis": "at 68° to its shortest bond (to Rh)", "isotope": "27Al", "quadrupole_coupling_size_MHz": 5.88, "highest_NQR_line_MHz": 1.75}}}, "ground_state": {"method": "r²SCAN", "program": "dft", "energy_above_hull_meV_per_atom": 0, "magnetic_order": "none"}, "notes_on_the_results": {"notes": ["By Löwdin's projections, Al1's p orbital along the axis of Vzz holds 0.77 electrons, and the two across it 0.71 each on average; Al3's p orbital along the axis of Vzz holds 0.60 electrons, and the two across it 0.79 each on average; Al4's p orbital along the axis of Vzz holds 0.78 electrons, and the two across it 0.72 each on average. These counts move charge from anions to cations, so they compare only between sites with like neighbours, and to about 0.03 electron. In our tests an imbalance of under 0.2 electron followed the gradient poorly.", "At Zr, Rh1 and Rh2, a coarser mesh of k-points may change the gradient by up to a quarter, or by 0.04 × 10²¹ V/m² where it is small.", "Where the asymmetry is near 1, Vzz's sign and axis say little.", "The remaining notes are on the crystal's structure and ground state.", "The ground state's bands, in r²SCAN, touch or overlap only slightly, and that functional can close a real gap."]}, "run_times": {"this_property": ["r²SCAN single point with electric field gradients, 2 runs (28 atoms): 14 s (144 k-points) and 20 s (240 k-points) on 16 vCPUs (AMD EPYC).", "r²SCAN single point (28 atoms, 240 k-points): 29 s on 16 vCPUs (AMD EPYC).", "Together these used 17 vCPU-minutes."]}}